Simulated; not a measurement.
{"film": "amorphous InGaZnO₄ of low density (5.53 g/cm³)", "defect": "one added H", "method": "Plane-wave PAW DFT in VASP 6.6.1, with the potentials In_d, Ga_d_GW, Zn, O and H, at 450 eV, in a periodic amorphous cell of about 72 metal atoms, made self-consistent at the one k-point (¼, ¼, ¼). Each run begins with a rough one in PBEsol, which in a charged cell gives a BRMIX warning, as it starts from neutral atoms. Every run is a single point at a structure that r²SCAN relaxed in our DFT code, in a cell that a learned potential had quenched. A defect's structure is a minimum from a search about one site. It needn't be the lowest there, nor its charge the stable one. The cell has one defect for about 100 O, and a uniform background cancels any charge. Its O are matched to the perfect film's by the least movement, which also names any vacant site, and a distance from the defect is from the nearest of that site and its H. r²SCAN and LAK are meta-GGAs, and HSE06 is a screened hybrid. A shift is a core electron's binding energy, as XPS sees it, less its element's mean in the perfect cell. An initial-state shift has no hole, and is that of the depth of r²SCAN's 1s level, for the metals too. A shift with the hole comes from the cost in total energy of taking an electron from one atom's O 1s, In 3d, Ga 2p or Zn 2p shell and out of the cell, while the valence electrons relax, without spin, and the atoms and the other core electrons are held. That cost less the 1s level's depth is set against its mean over eight O, or two atoms of that metal, drawn at random from the perfect cell, and the difference is added to the initial-state shift. A defect's cell is aligned with the perfect one on the levels of the half of the atoms that lie furthest from the defect. The atoms described are any hydroxyl's O, the nearest metal to any H on metal and, where electrons are trapped, the nearby metal or pair of metals whose spheres gain most s electrons in r²SCAN. Beside an H, those must also match the metals that hold the electrons in our DFT code. If that leaves no O or no metal, the most changed one is added, which is that within 4 Å whose 1s level the defect moves most, up or down. In, Ga and Zn count as bonded to O within 2.65, 2.35 and 2.5 Å, and to H within 2.45, 2.2 and 2.25, and H to O within 1.3.", "film's_making": "The film is modelled by 8 cubic, periodic and stoichiometric cells of 168 atoms, with no surface and no hydrogen of their own. A learned potential cooled each from a melt, at 10 K/ps from 1,900 to 700 K, in a swollen box that it then released, which left it less dense, with wider voids. r²SCAN relaxed the cells to zero pressure, though a cube keeps a shear stress of about 1 GPa, and aged them: it put a vacancy (neutral, and +2) or a proton at each O, or a hydride beside each metal atom, relaxed, undid that and relaxed again, and kept any form that was over 0.04 eV lower with no O–O or metal–metal bond. A wider search can still find lower ones. A sputtered or ALD film isn't made so, and its structure may differ.", "known_errors": "An initial-state shift can have the wrong sign beside a defect: in our first 450 or so defects, r²SCAN's hole added 0.4 to 1.0 eV at a hydroxyl, and took 0.3 to 1.0 eV from a metal with trapped electrons, 0.2 ± 0.1 from a hydride's metal and 0.1 ± 0.2 from an O beside a vacancy. Beside a charged defect that was alone, with no free carriers, the shifts would be roughly 0.2 eV higher for each positive charge and lower for each negative one, which can be 100% of them, and that isn't added. The few drawn atoms leave the zero of the shifts with a hole unsure by about 0.04 eV, or 8% of a shift of 0.5 eV. In five defects' cells, a cutoff of 600 eV or four k-points moved r²SCAN's shifts by at most 0.01 eV, or 2% of their mean size. Between gases, such shifts were within about 5% of those of PySCF with all electrons, though each metal had only two or three gases. No larger cell was tried, and no second code has repeated a film.", "lab_check": "Against hydroxyls' measured O 1s shifts in eight crystalline hydroxides and oxyhydroxides, r²SCAN's were 14% (0.16 eV) off on average, mostly too small, which passes our bar of 25%. LAK's and HSE06's were 12% off. In amorphous InGaZnO₄, ZnGa₂O₄ and ZnAl₂O₄, seven separations of O 1s from a metal's line, less the same in that metal's own oxide, were 92% (0.23 eV) off in r²SCAN, which misses that bar, though the sources themselves scatter by 0.1 to 0.3 eV. The shifts of metal–metal bonds in GaSe and InSe had the right sign and were 33% too small, but are too few for a test. No shift at a vacancy or a hydride was checked.", "series": "XPS shifts: added H atoms in amorphous InGaZnO₄ of low density (5.53 g/cm³)", "cell": {"name": "cell 1, site 145", "atoms_with_no_defect": "In24 Ga24 Zn24 O96", "side_Å": 13.11, "film's_density_g/cm³": 5.53}, "charge": "−1", "hydrogen_is": "a hydroxyl", "atoms_within_4_Å_of_the_defect_or_described_below,_by_their_numbers_in_this_cell,_xyz_in_Å": "H 168: 0.00 0.00 0.00; O 91: 0.22 0.76 0.56; O 165: -0.80 -0.26 -2.12; Zn 51: -1.36 1.41 1.58; Ga 28: 0.77 2.41 -0.56; O 134: -0.25 -2.56 -0.37; In 3: 1.93 0.25 1.88; O 163: 1.80 1.26 -1.69; O 112: 0.48 -1.32 2.41; Zn 66: -2.17 1.15 -1.36; O 126: -2.80 0.86 0.40; Ga 32: -1.39 -1.99 -1.73; O 101: -0.90 2.53 -1.33; Ga 27: -0.47 -2.59 1.44; Ga 44: 0.84 0.29 -2.87; O 145: 1.26 3.14 1.06; O 131: -3.12 -1.68 -1.00; O 155: -1.62 0.45 3.28; In 8: 4.62 1.34 1.22", "about_this_form": ["This form is a minimum in r²SCAN, but not in HSE06. Relaxing it in HSE06 in our DFT code led to another structure, with a move of 1.0 Å and a formation energy about 0.2 eV lower. All values here, HSE06's included, are at r²SCAN's structure.", "Its H is bonded as at charge +1, and metals nearby trap the two further electrons. Except in Ga-rich films with no In, such forms nearly always lie over their site's form at +1 in HSE06, even with the Fermi level at the conduction edge.", "The film doesn't go back once this defect is undone, so its changes include a lasting rearrangement."], "atoms": [{"line": "O 1s of atom 91", "is": "a hydroxyl's O", "neighbours_(and_how_many_O_each_metal_has)": "Zn at 1.99 Å (4 O), Ga at 2.07 Å (5 O), In at 2.22 Å (3 O); H at 0.970 Å", "from_the_defect_Å": 0.97, "in_the_perfect_film": "Zn at 1.91 Å (4 O), Ga at 1.94 Å (5 O), In at 2.06 Å (5 O)", "moved_from_there_Å": 0.09, "initial-state_shift_in_r²SCAN_eV": 1.42, "of_which_the_change_from_the_perfect_film_eV": 1.81, "shift_with_the_hole_eV": {"r²SCAN": 2.2, "LAK": 2.32, "HSE06": 2.23}}, {"line": "In 3d of atom 3", "is": "a metal with a share of the trapped electrons", "neighbours": "O at 2.19, 2.20 and 2.22 Å; nearest metal In at 2.98 Å", "from_the_defect_Å": 2.71, "in_the_perfect_film": "O at 2.06, 2.07, 2.15, 2.19 and 2.32 Å; nearest metal Ga at 3.13 Å", "moved_from_there_Å": 0.3, "s_electrons_gained_in_r²SCAN": 0.21, "initial-state_shift_in_r²SCAN_eV": 0.86, "of_which_the_change_from_the_perfect_film_eV": 0.71, "shift_with_the_hole_eV": {"r²SCAN": 0.36, "LAK": 0.42, "HSE06": 0.36}}, {"line": "In 3d of atom 8", "is": "a metal with a share of the trapped electrons", "neighbours": "O at 2.10, 2.15, 2.18, 2.47 and 2.50 Å; nearest metal Zn at 2.94 Å", "from_the_defect_Å": 4.96, "in_the_perfect_film": "O at 2.13, 2.15, 2.17, 2.25, 2.29 and 2.46 Å; nearest metal Zn at 3.02 Å", "moved_from_there_Å": 0.58, "s_electrons_gained_in_r²SCAN": 0.06, "initial-state_shift_in_r²SCAN_eV": 0.39, "of_which_the_change_from_the_perfect_film_eV": 0.35, "shift_with_the_hole_eV": {"r²SCAN": -0.03, "LAK": -0.03, "HSE06": -0.08}}], "other_atoms_within_4_Å": {"columns": "the atom (and its neighbours), its distance from the defect in Å, its initial-state shift in r²SCAN, and the change in that from the perfect film, in eV", "rows": ["O 165 (InGa2Zn) 2.29 0.79 0.04", "Zn 51 (4 O) 2.51 0.31 0.39", "Ga 28 (5 O) 2.59 -0.07 0.29", "O 134 (Ga3) 2.60 -0.01 0.15", "O 163 (Ga2Zn) 2.77 0.39 0.23", "O 112 (InGa2) 2.79 0.44 0.18", "Zn 66 (4 O) 2.81 0.23 0.15", "O 126 (InGaZn2) 2.95 0.23 -0.05", "Ga 32 (5 O) 2.98 0.39 -0.06", "O 101 (InGaZn) 2.99 -0.23 0.19", "Ga 27 (4 O) 3.00 0.16 0.20", "Ga 44 (4 O) 3.01 0.53 0.21", "O 145 (In2Ga, was In3Ga) 3.55 -0.44 -0.04", "O 131 (InGa2) 3.68 0.17 -0.11", "O 155 (InGaZn) 3.69 -0.12 0.18"]}, "initial-state_shifts_in_r²SCAN_of_the_cell's_95_O_other_than_a_hydroxyl's": {"mean_change_from_the_perfect_film_of_the_9_within_4_Å_eV": 0.09, "greatest_eV": {"here": 0.91, "at_the_same_sites_in_the_perfect_film": 1.17}, "number_over_+0.8_eV": {"here": 2, "at_the_same_sites_in_the_perfect_film": 2}}, "rough_addition_to_the_shifts_beside_the_defect_if_it_were_alone,_with_no_background_or_free_carriers,_as_a_point_charge_in_the_film's_calculated_static_permittivity_eV": -0.24, "mean_seconds_for_one_hole_on_16_vCPUs,_with_the_last_two_starting_from_r²SCAN's_orbitals": {"the start in PBEsol": 235, "r²SCAN": 392, "LAK": 478, "HSE06": 2355}, "run_times": ["r²SCAN ground state, with core levels and field gradients, in VASP, 2 runs (168 to 169 atoms): 917 to 1,008 s each on 16 vCPUs (AMD EPYC).", "single points with a core hole in r²SCAN, then LAK, then HSE06, in VASP, 3 runs (169 atoms): 2,621 to 4,427 s each on 16 vCPUs (AMD EPYC, Intel Xeon).", "LAK ground state, with core levels and field gradients, in VASP (169 atoms): 757 s on 16 vCPUs (AMD EPYC).", "HSE06 ground state, with core levels and field gradients, in VASP (169 atoms): 3,878 s on 16 vCPUs (AMD EPYC)."]}